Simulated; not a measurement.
{"material": "amorphous Al₅₁Hf₂₆Si₂₃ oxynitride with 30% N", "family": "amorphous high-κ oxides", "design": {"base": "Al", "second": "Si", "second_percent": 23, "third": "Hf", "third_percent": 26, "fourth": null, "fourth_percent": 0, "nitrogen": 30}, "nominal_atomic_percent": {"Al": 20.26, "Hf": 10.33, "N": 18.08, "O": 42.19, "Si": 9.14}, "method": "One cell of this glass, which learned potentials quenched from the melt and DFT then relaxed. One cell's values scatter about the glass's. Springs kept the hot anions from pairing. So fast a quench leaves more disorder than a real glass has, and the composition may really crystallise or unmix. VASP then calculated the cells in r²SCAN+rVV10 at one k-point, without spin. A cell counts as relaxed if no force is over 0.15 eV/Å. A learned potential proposes how the ions follow a strain or a field, and directions in which it slides are pinned. That can leave one cell's modulus a fifth too high. The moduli are Voigt's averages, an upper bound. Neighbours are counted within 1.32 times the cation's usual distance to its three nearest anions, and their means are over the cations. The mean bond length averages each kind of bond's median. The formation energy is from the elements' crystals and molecules, whose runs had their own cutoff and k-meshes, with no correction. The electrons' responses are plain r²SCAN's. The spectrum is of independent electrons on a finer mesh, with the empty bands raised by HSE06's shift. Tauc's line is fitted where α is 30,000 to 200,000 per cm, and no gap is given where it ends well below the cells' lowest transitions. The index is at 633 nm, from ε∞ in a finite field, with that spectrum's dispersion.", "check_against_measurements": {"summary": "Against measurements on dense films and bulk glasses of oxides and oxynitrides, this method's mean error, and its root-mean-square error in a change, were: density 1% low and 5% (45 cases); Young's modulus 18% low and 21% (29 cases); index 1% high and 3% (34 cases); dielectric constant κ 3% low and 37% (76 cases); Tauc gap 13% low and 23% (31 cases, and 1 with no value). Over amorphous materials of all sorts, they were 1% high and 2% for 50 bond lengths, and 1% high and 13% for 53 coordination numbers. No formation energy or thermal conductivity was compared.", "properties": {"density": {"bar": "met", "least_change_taken_as_resolved": "12%"}, "Young's modulus": {"bar": "missed, with an error in a change of 21% (23% among films), against a bar of 11% and 64% for predicting no change", "least_change_taken_as_resolved": "26%"}, "refractive index": {"bar": "missed, with an error in a change of 4.1% among films, against a bar of 3.5% and 19% for predicting no change", "least_change_taken_as_resolved": "7%"}, "dielectric constant κ": {"bar": "missed, with an error in a change of 37% (45% among films), against a bar of 15% and 90% for predicting no change", "least_change_taken_as_resolved": "57%"}, "Tauc gap": {"bar": "missed, with an error in a change of 23%, against a bar of 9% and 39% for predicting no change", "least_change_taken_as_resolved": "26%"}, "mean bond length": {"bar": "missed, with an error in a change of 2.7% among films, against a bar of 2% and 22% for predicting no change", "least_change_taken_as_resolved": "4%"}, "mean coordination number": {"bar": "missed, with an error in a change of 13% (15% among films), against a bar of 10% and 69% for predicting no change", "least_change_taken_as_resolved": "17%"}}}, "atoms_in_the_cell": {"Al": 20, "Hf": 10, "N": 18, "O": 41, "Si": 9}, "density_g_per_cm3": 5.093, "youngs_modulus_gpa": 159.129, "mean_coordination": 4.667, "mean_bond_length_angstrom": 1.908, "formation_energy_ev_per_atom": -2.657, "static_dielectric_constant": 11.068, "refractive_index": 1.934, "tauc_gap_ev": 4.462, "bulk_modulus_gpa": 124.598, "shear_modulus_gpa": 61.815, "electronic_dielectric_constant": 3.632, "hse06_gap_between_levels_at_gamma_ev": 4.469, "failures": [], "structure_from_the_learned_potential": {"cubic_cell_side_angstrom": 10.453, "positions_angstrom": {"Al": [[5.385, 0.803, 7.415], [3.373, 9.213, 6.114], [6.216, 8.594, 5.576], [0.841, 9.881, 4.167], [8.566, 1.471, 6.522], [5.092, 8.933, 8.434], [6.651, 10.0, 1.693], [2.862, 4.155, 6.115], [3.084, 1.394, 4.485], [9.214, 7.883, 9.24], [3.591, 8.174, 3.528], [5.491, 5.345, 2.815], [9.408, 5.874, 7.177], [5.472, 4.725, 10.02], [6.061, 2.051, 0.979], [8.781, 8.586, 3.399], [3.538, 0.208, 1.454], [4.462, 7.731, 0.71], [2.958, 4.598, 0.794], [2.821, 5.705, 3.183]], "Hf": [[0.329, 3.613, 4.79], [0.584, 7.36, 1.915], [7.379, 6.995, 0.893], [8.223, 5.867, 4.475], [1.282, 1.739, 7.413], [2.406, 9.417, 9.079], [9.934, 10.059, 0.835], [6.13, 4.115, 6.355], [1.3, 6.809, 5.644], [3.62, 6.288, 7.952]], "N": [[9.952, 7.645, 7.592], [3.874, 7.989, 9.467], [9.468, 6.731, 0.319], [3.094, 0.547, 10.177], [8.925, 9.67, 9.512], [2.165, 3.09, 0.298], [2.583, 7.801, 6.934], [7.606, 5.744, 6.595], [4.961, 2.942, 10.305], [5.704, 7.763, 7.15], [1.932, 7.422, 3.72], [7.433, 2.078, 5.081], [0.178, 1.461, 1.17], [3.919, 10.165, 7.551], [10.411, 9.278, 2.714], [2.195, 2.552, 5.612], [10.102, 5.475, 5.544], [6.379, 4.488, 4.319]], "O": [[3.938, 4.451, 2.347], [7.662, 7.991, 4.706], [4.408, 6.654, 3.292], [4.596, 8.792, 4.83], [9.991, 3.969, 0.48], [7.95, 1.536, 8.185], [5.521, 2.475, 7.164], [5.374, 6.122, 0.823], [4.368, 5.006, 6.324], [0.374, 1.174, 3.964], [4.81, 1.378, 4.445], [9.035, 10.243, 6.453], [0.989, 8.829, 0.191], [0.256, 8.737, 5.397], [1.055, 3.392, 2.933], [2.007, 5.252, 7.229], [6.923, 10.319, 3.472], [3.637, 5.225, 9.719], [0.93, 10.13, 7.63], [7.104, 6.199, 2.668], [10.047, 2.451, 6.363], [2.461, 10.189, 4.888], [6.893, 2.77, 2.329], [5.988, 8.585, 0.815], [5.78, 5.376, 8.37], [2.155, 5.013, 4.682], [2.584, 1.176, 2.685], [6.304, 10.37, 6.024], [7.473, 4.958, 0.06], [0.266, 2.204, 9.019], [9.514, 6.915, 3.191], [8.897, 3.926, 3.783], [6.218, 10.276, 8.758], [7.48, 7.273, 9.08], [3.585, 8.888, 1.887], [2.038, 5.944, 1.53], [7.378, 0.849, 0.405], [5.21, 0.642, 1.653], [2.95, 2.464, 8.254], [9.42, 4.973, 8.622], [8.137, 8.913, 1.745]], "Si": [[7.726, 0.356, 9.266], [6.742, 6.606, 7.784], [3.371, 2.263, 9.839], [7.418, 3.212, 3.777], [0.533, 2.744, 0.062], [9.112, 5.094, 10.185], [6.317, 0.843, 4.631], [10.151, 9.182, 6.896], [1.003, 1.824, 2.586]]}}, "structure_relaxed_by_dft": {"cubic_cell_side_angstrom": 10.436, "positions_angstrom": {"Al": [[5.37, 0.805, 7.417], [3.347, 9.212, 6.113], [6.199, 8.585, 5.568], [0.815, 9.912, 4.184], [8.56, 1.481, 6.515], [5.076, 8.913, 8.43], [6.637, 9.976, 1.699], [2.856, 4.158, 6.114], [3.084, 1.406, 4.479], [9.214, 7.855, 9.232], [3.588, 8.168, 3.515], [5.496, 5.334, 2.801], [9.396, 5.85, 7.158], [5.478, 4.705, 9.999], [6.06, 2.041, 0.975], [8.779, 8.574, 3.406], [3.521, 0.209, 1.449], [4.44, 7.699, 0.727], [2.949, 4.592, 0.796], [2.823, 5.708, 3.182]], "Hf": [[0.339, 3.609, 4.77], [0.597, 7.368, 1.91], [7.362, 6.987, 0.887], [8.223, 5.861, 4.46], [1.291, 1.723, 7.389], [2.391, 9.384, 9.061], [9.881, 10.051, 0.849], [6.119, 4.112, 6.347], [1.301, 6.8, 5.644], [3.624, 6.273, 7.944]], "N": [[9.94, 7.62, 7.577], [3.863, 7.965, 9.46], [9.454, 6.7, 0.311], [3.07, 0.542, 10.153], [8.918, 9.641, 9.48], [2.163, 3.084, 0.286], [2.575, 7.798, 6.94], [7.597, 5.731, 6.577], [4.961, 2.92, 10.272], [5.686, 7.744, 7.139], [1.94, 7.406, 3.715], [7.43, 2.076, 5.072], [0.17, 1.457, 1.169], [3.905, 10.152, 7.556], [10.403, 9.291, 2.721], [2.2, 2.558, 5.602], [10.086, 5.465, 5.524], [6.366, 4.483, 4.309]], "O": [[3.933, 4.446, 2.346], [7.641, 7.979, 4.696], [4.419, 6.661, 3.253], [4.574, 8.789, 4.828], [9.967, 3.946, 0.479], [7.933, 1.539, 8.175], [5.504, 2.473, 7.149], [5.378, 6.102, 0.814], [4.363, 5.007, 6.305], [0.346, 1.217, 3.966], [4.807, 1.384, 4.42], [9.016, 10.228, 6.436], [0.957, 8.795, 0.205], [0.256, 8.723, 5.385], [1.069, 3.407, 2.911], [2.0, 5.249, 7.226], [6.911, 10.297, 3.469], [3.638, 5.212, 9.707], [0.925, 10.101, 7.61], [7.112, 6.176, 2.653], [10.045, 2.451, 6.354], [2.431, 10.204, 4.911], [6.891, 2.757, 2.322], [5.965, 8.558, 0.846], [5.772, 5.363, 8.352], [2.153, 5.012, 4.68], [2.569, 1.166, 2.689], [6.282, 10.359, 6.024], [7.452, 4.93, 0.052], [0.272, 2.164, 9.0], [9.51, 6.914, 3.182], [8.892, 3.915, 3.778], [6.207, 10.251, 8.755], [7.468, 7.255, 9.072], [3.554, 8.878, 1.876], [2.038, 5.947, 1.523], [7.385, 0.833, 0.413], [5.2, 0.633, 1.638], [2.948, 2.466, 8.228], [9.406, 4.947, 8.602], [8.136, 8.898, 1.745]], "Si": [[7.718, 0.344, 9.245], [6.734, 6.593, 7.767], [3.371, 2.255, 9.812], [7.407, 3.212, 3.769], [0.533, 2.728, 0.055], [9.092, 5.068, 10.164], [6.31, 0.846, 4.631], [10.127, 9.159, 6.884], [0.999, 1.835, 2.576]]}}, "run_times": ["melt and quench on the learned potential PET-MAD-S 1.6 (with VASP's single points, to correct its pressure), 6 runs (96 to 101 atoms): 5,581 to 11,762 s each on 4 vCPUs (AMD EPYC).", "r²SCAN+rVV10 relaxation in VASP, 6 runs (96 to 101 atoms): 353 to 1,009 s each on 16 vCPUs (AMD EPYC).", "r²SCAN response to a field in VASP, 4 runs (98 to 101 atoms): 627 to 1,714 s each on 16 vCPUs (AMD EPYC, Intel Xeon).", "r²SCAN+rVV10 force constants in VASP, 4 runs (98 to 101 atoms): 381 to 1,516 s each on 16 vCPUs (AMD EPYC, Intel Xeon).", "r²SCAN+rVV10 elastic constants in VASP, 6 runs (96 to 101 atoms): 747 to 1,277 s each on 16 vCPUs (AMD EPYC).", "HSE06 levels in VASP, 4 runs (98 to 101 atoms): 144 to 280 s each on 16 vCPUs (AMD EPYC).", "r²SCAN optical spectrum in VASP, 4 runs (98 to 101 atoms): 583 to 911 s each on 16 vCPUs (AMD EPYC)."]}